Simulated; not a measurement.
{"formula": "C3H4ON2S", "space_group": "P-1", "property": "refractive index and optical absorption", "method": {"name": "r²SCAN+rVV10 by independent particles, moved to HSE06's gap, without excitons, local fields, phonons or spin–orbit coupling", "program": "dft", "known_error": "In our tests on three crystals of molecules or rare-gas atoms the refractive index was 6 to 9% too high, partly because their relaxed cells are denser than the measured ones."}, "notes": ["Local fields, which are strong in a molecule or a molecular ion, would lower the index most along its bonds, and can halve the birefringence, though they hardly changed a carbonate's.", "The onsets rest on HSE06's gap, which is too narrow in such crystals, and leave out excitons, which lower a real edge and so take back much of that error, or reverse it. In our two tests, that gap lay 0.3 and 0.4 eV above the measured edge of absorption.", "The remaining notes are on the crystal's structure and ground state.", "In a crystal of molecules, the gap in r²SCAN+rVV10 was typically 35 to 45% narrower than by G₀W₀ in our tests."], "structure": {"cell": {"a": 3.851, "b": 6.462, "c": 9.109, "alpha": 103.03, "beta": 98.09, "gamma": 93.44}, "sites": [["C", "2i", 0.1046, 0.0287, 0.2926], ["C", "2i", 0.0817, 0.3319, 0.7913], ["C", "2i", 0.276, 0.2071, 0.8933], ["H", "2i", -0.0645, 0.4503, 0.8566], ["H", "2i", 0.2447, 0.8779, 0.8806], ["H", "2i", 0.303, 0.8128, 0.4133], ["H", "2i", 0.2621, 0.4167, 0.7372], ["O", "2i", 0.4936, 0.7264, -0.0039], ["N", "2i", 0.1489, 0.8352, 0.3178], ["N", "2i", 0.1428, -0.0008, 0.8376], ["S", "2i", 0.3042, 0.2637, 0.3921]], "relaxed_in": "r²SCAN+rVV10", "starting_structure": "a measured one from the Crystallography Open Database"}, "values": {"refractive_index_at_long_wavelengths": 1.86, "electronic_permittivity": 3.47, "refractive_index_at_589_nm": 1.92, "refractive_index_at_589_nm_by_polarisation": {"at 37° from a": 1.62, "at 47° from b": 1.87, "at 43° from b": 2.23}, "birefringence_at_long_wavelengths": 0.527, "birefringence_at_589_nm": 0.609, "abbe_number": 19, "onset_of_direct_absorption_at_1_per_μm_eV": 3.91, "onset_above_band_gap_eV": 0.11, "onset_of_direct_absorption_at_10_per_μm_eV": 3.99, "direct_absorption_at_589_nm_per_μm": 0, "efficiency_of_an_ideal_solar_cell_0.5_μm_thick_by_direct_absorption_percent": 0.1}, "ground_state": {"method": "r²SCAN+rVV10", "program": "dft", "energy_above_hull_meV_per_atom": 120, "magnetic_order": "none"}, "notes_on_the_results": {"notes": ["Every transition is moved up by 0.82 eV, which makes the least direct gap 3.89 eV, as in HSE06. The band gap in HSE06 is 3.80 eV, and without phonons nothing is absorbed between the two.", "The transition across r²SCAN+rVV10's least direct gap, at Γ, is forbidden or nearly so: its Kane energy 2|p|²/m is under 0.01 eV. The first transition at that point whose mean Kane energy is 1 eV or more lies 0.04 eV higher.", "Some polarisation reaches 1 per μm at 3.90 eV, and at 4.09 eV all of them do, a spread of 0.19 eV. The first polarisation lies at 34° from b and the last at 12° from c, 85° apart.", "Up to 11 eV, the mean ε₂, smoothed by 0.1 eV, has peaks of 2.9 at 4.4 eV, 3.1 at 4.9 eV, 3.5 at 6.1 eV and 2.5 at 9.2 eV.", "The remaining notes are on the crystal's structure and ground state.", "Its volume ends 6% smaller than in the measured structure from which it began. The calculation leaves out thermal and zero-point expansion."]}, "run_times": {"this_property": ["HSE06 single point with band energies (22 atoms, 48 k-points, bands at 8 k-points): 17 s on 16 vCPUs (AMD EPYC).", "r²SCAN+rVV10 single point with independent-particle optics (22 atoms, 96 k-points, 92 bands, k·p interpolation between the k-points): 20 s on 16 vCPUs (AMD EPYC).", "r²SCAN+rVV10 single point with independent-particle optics (22 atoms, 96 k-points, 1 k-point for the optics, 32 empty bands): 14 s on 16 vCPUs (AMD EPYC).", "Together these used 14 vCPU-minutes."]}}